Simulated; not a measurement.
{"title": "an adsorbed MoOF₃ taking F from the terrace, and leaving as MoOF₄, on Mo(110) with 4 F on the cell's terrace", "sort": "a metal adatom's uptake of a ligand, and its desorption", "process": "chemical etching, by neutral molecules or atoms in a vacuum, with no ions, light or solvent", "equation": "*MoOF₃ + *F → MoOF₄(g)", "notation": "A star marks an atom or group that is bound to the metal, and (g) one molecule in the gas. The adatom is written with every ligand that touches it, whether or not that also touches the terrace.", "surface": "Mo(110), with one Mo adatom as *MoOF₃, and 4 further F on the terrace in each cell (3.6 per nm²). A learned potential relaxed 240 arrangements, and DFT 3 of the lowest that have just those ligands on the adatom, a further F near it and a whole terrace. The lowest that kept those ligands and the terrace in DFT began the search for paths. But the energies count from a form that r²SCAN+rVV10 puts about 0.30 eV lower. It came from a later check, which compared the minima that DFT had already met with any new ones that a learned potential proposed and DFT relaxed, with the further F at any distance. Another may be lower still.", "series": [{"series": "A metal's adatom takes a ligand from the terrace and desorbs (the element that it takes: F; the atoms of that element that it already has: 3; its other ligands, which are O atoms: 1; the atoms of that element on the cell's terrace: 4)", "what_changes": "the metal and its face", "here": "Mo on Mo(110)"}, {"series": "A metal's adatom takes a ligand from the terrace and desorbs (the metal and its face: Mo on Mo(110); the atoms of that element that it already has: 3; its other ligands, which are O atoms: 1; the atoms of that element on the cell's terrace: 4)", "what_changes": "the element that it takes", "here": "F"}, {"series": "A metal's adatom takes a ligand from the terrace and desorbs (the metal and its face: Mo on Mo(110); the element that it takes: F; its other ligands, which are O atoms: 1; the atoms of that element on the cell's terrace: 4)", "what_changes": "the atoms of that element that it already has", "here": 3}, {"series": "A metal's adatom takes a ligand from the terrace and desorbs (the metal and its face: Mo on Mo(110); the element that it takes: F; the atoms of that element that it already has: 3; the atoms of that element on the cell's terrace: 4)", "what_changes": "its other ligands, which are O atoms", "here": 1}, {"series": "A metal's adatom takes a ligand from the terrace and desorbs (the metal and its face: Mo on Mo(110); the element that it takes: F; the atoms of that element that it already has: 3; its other ligands, which are O atoms: 1)", "what_changes": "the atoms of that element on the cell's terrace", "here": 4}], "method": {"slab": "The slab was cut from the bulk crystal, with 4 atomic layers. The lowest 2 are held at the bulk's places. For this record DFT relaxed all but the 32 held atoms of the slab's 73 (Mo₆₅OF₇), in a periodic cell of 10.89 by 10.89 Å at 109° (1.12 nm²) that is 22.5 Å high.", "dft": "Plane-wave PAW DFT, with a cutoff of 570 eV (around which the plane waves fade out), a 3×3 mesh of k-points centred on Γ, Gaussian smearing of 0.2 eV and a dipole correction. Each gas is one molecule in a box, at the same cutoff. Structures were converged on r²SCAN+rVV10's own forces, to 0.03 eV/Å unless a doubt says otherwise, by our optimiser, in which a learned potential only chooses the next point. Each energy is then a single point with a search for lower electronic states, magnetic ones included. The values in rev-vdW-DF2 and RPBE are such single points on r²SCAN+rVV10's structures, and not those methods' own minima or saddles. RPBE has no dispersion term, so can put a state that dispersion binds, as it does a large adsorbed molecule, far too high.", "search": "Paths were searched with the potential PET-MAD (PET-MAD-S 1.6, learned from r²SCAN without spin), with D3(BJ) added. From 2 choices of reacting atoms it relaxed 381 poses with the bonds half made, tried to climb from 11 of them to saddles, and drove the bonds from 40 other starts, and found 41 paths, repeats included. The choices were of these sorts: with F pulled along the terrace; with F pulled off the terrace. 3 of the lowest paths were then tried in DFT. The record gives the lowest, preferring those without side reactions. Each saddle has a negative curvature in DFT, and was followed down on both sides. A lower path, or another reaction altogether, may exist. Beside those counts, a second search from 45 new starts, with another learned potential, offered DFT one further path. The path that is given came from it. A further search with the first potential set a terrace's F down all around the group, and pulled it in from 8 places where it came to rest. That gave no path, or none that looked clearly better, for DFT to follow.", "zero_point_terms": "They are harmonic, from the vibrations of 10 atoms at and around the reacting bonds, with all the others held.", "warnings": "The optimiser's points go through the program's interface for dynamics, which can warn of a trajectory's energy whenever the search jumps to an unrelated structure. A real change of electronic state at a given structure shows against its single point, and is then listed as a doubt."}, "known_errors": ["This sort of step hasn't been checked against measurements. In a related check of 14 measured bonds of H, O, Cl and I atoms to metals, r²SCAN+rVV10 overbound by a mean 12% (28% in the four with a halogen), where RPBE erred by 5%.", "In 25 such steps whose site and path were searched again, from other seeds and harder, the barrier moved by a mean 0.09 eV (16%). It fell by 0.1 to 0.2 eV in four, and rose by 0.1 to 0.5 eV in six. ", "Energies are electronic ones, extrapolated to no smearing, with no zero-point, thermal or entropy terms and no spin–orbit coupling. They hold for this slab and coverage, and the slab's size wasn't varied for this case.", "The adatom stands for one that a step edge, an ion or earlier etching has supplied, and the cost of making it isn't included. Real metals often etch through a thicker reacted layer, or as dimers and trimers, which weren't calculated."], "doubts": ["Some of these results are doubtful; see the notes after them."], "reacting_bonds": {"mechanism_searched": "The adatom binds one more F, which may also stay bound to the terrace. The path ends at the adsorbed MoOF₄, if that has a minimum, and the desorption is then given only as an energy.", "bonds_to_form": ["Mo65–F70"], "bonds_free_to_break_or_stay": ["Mo51–F70", "Mo56–F70"]}, "outcome": "One saddle was found on the path. The step's largest rise is from the surface before the step to the products apart. Another ligand's bond also changes on the way, so the path isn't that of this uptake alone. The barrier counts from before a move of 3.3 Å to the path's start, whose own saddle wasn't located. At the path's end the new ligand is clear of the terrace.", "values": [{"quantity": "barrier, on a path with further reactions", "definition": "The energy of the saddle less that of the surface before the step. The path itself starts 0.32 eV above the latter, and no barrier between those two was calculated.", "eV": {"r²SCAN+rVV10": 1.63, "rev-vdW-DF2": 1.55, "RPBE": 1.56}, "agreement": "The slab's 2 methods with dispersion span 0.08 eV, or 5% of r²SCAN+rVV10's value.", "zero_point_term_to_add_eV": {"r²SCAN+rVV10": 0.01}}, {"quantity": "reverse barrier, with further reactions", "definition": "The energy of the saddle less that of the path's end. It isn't that of the equation as written, since other bonds have changed too (in the path's end, Mo65–F67 parted).", "eV": {"r²SCAN+rVV10": 1.07, "rev-vdW-DF2": 0.99, "RPBE": 0.91}, "agreement": "The slab's 2 methods with dispersion span 0.08 eV, or 7% of r²SCAN+rVV10's value.", "zero_point_term_to_add_eV": {"r²SCAN+rVV10": 0.01}}, {"quantity": "largest rise", "definition": "Each method's own largest rise from one state to a later one, between the reactants and the products, among the states that it calculated. In r²SCAN+rVV10 it's from the surface before the step to the products apart.", "eV": {"r²SCAN+rVV10": 5.11, "rev-vdW-DF2": 4.44, "RPBE": 2.81}, "agreement": "The slab's 2 methods with dispersion span 0.67 eV, or 13% of r²SCAN+rVV10's value.", "zero_point_term_to_add_eV": {"r²SCAN+rVV10": 0.02}}, {"quantity": "reaction energy", "definition": "The energy of the products apart less that of the surface before the step. It's negative where the step releases energy. The surface after is the lowest of 3 relaxed forms.", "eV": {"r²SCAN+rVV10": 5.11, "rev-vdW-DF2": 4.44, "RPBE": 2.81}, "agreement": "The slab's 2 methods with dispersion agree on the sign, and span 0.67 eV, or 13% of r²SCAN+rVV10's value. RPBE, without dispersion, has the same sign as r²SCAN+rVV10.", "zero_point_term_to_add_eV": {"r²SCAN+rVV10": 0.02}}, {"quantity": "reaction energy before anything leaves, with further reactions", "definition": "The energy of the path's end less that of the surface before the step. The path's end may not be the adsorbed product's lowest form. It isn't that of the equation as written, since other bonds have changed too (in the path's end, Mo65–F67 parted).", "eV": {"r²SCAN+rVV10": 0.56, "rev-vdW-DF2": 0.56, "RPBE": 0.66}, "agreement": "The slab's 2 methods with dispersion agree on the sign, and span 0.00 eV, or 0% of r²SCAN+rVV10's value. RPBE, without dispersion, has the same sign as r²SCAN+rVV10.", "zero_point_term_to_add_eV": {"r²SCAN+rVV10": 0.01}}, {"quantity": "desorption energy of what leaves, with further reactions", "definition": "The energy of the products apart less that of the path's end. It includes the surface's relaxation afterwards, and no barrier to it was searched for. The path's end may not be the adsorbed product's lowest form. It isn't that of the equation as written, since other bonds have changed too (in the path's end, Mo65–F67 parted).", "eV": {"r²SCAN+rVV10": 4.56, "rev-vdW-DF2": 3.88, "RPBE": 2.15}, "agreement": "The slab's 2 methods with dispersion agree on the sign, and span 0.68 eV, or 15% of r²SCAN+rVV10's value. RPBE, without dispersion, has the same sign as r²SCAN+rVV10.", "zero_point_term_to_add_eV": {"r²SCAN+rVV10": 0.02}}, {"quantity": "reaction energy to the lowest adsorbed product found", "definition": "The energy of the lowest adsorbed product found, less that of the surface before the step. It came from a later check, which compared the minima that DFT had already met with any new ones that a learned potential proposed and DFT relaxed. No path to it is given. In it the adatom is on 4 terrace atoms, and has F at 1.88 Å (clear of the terrace), F at 2.02 Å (on 1 terrace atom), F at 2.03 Å (on 1 terrace atom), F at 2.08 Å (on 1 terrace atom) and O at 2.20 Å (on 3 terrace atoms).", "eV": {"r²SCAN+rVV10": 0.72, "rev-vdW-DF2": 0.66, "RPBE": 0.69}, "agreement": "The slab's 2 methods with dispersion agree on the sign, and span 0.06 eV, or 8% of r²SCAN+rVV10's value. RPBE, without dispersion, has the same sign as r²SCAN+rVV10."}, {"quantity": "desorption energy from the lowest adsorbed product found", "definition": "The energy of the products apart less that of this adsorbed product. No barrier to it was searched for.", "eV": {"r²SCAN+rVV10": 4.39, "rev-vdW-DF2": 3.78, "RPBE": 2.12}, "agreement": "The slab's 2 methods with dispersion agree on the sign, and span 0.61 eV, or 14% of r²SCAN+rVV10's value. RPBE, without dispersion, has the same sign as r²SCAN+rVV10."}], "notes": ["In the surface after the step the other adsorbed F atoms are in the lowest arrangement that was relaxed for this record, so the energies to the gas include their rearranging.", "The first search's path had its top at +1.63 eV from the surface before the step in r²SCAN+rVV10, and a saddle at which none of the step's bonds was clearly changing. So the search was repeated from another seed. That gave a path whose saddles and end reach +4.71 eV, and whose reaction energy, with any further reactions, is +5.11 eV. It was less sound or not clearly better, so this record gives the first. The first's reaction energy is +5.11 eV."], "states": {"about": "All of these are r²SCAN+rVV10's, unless a key names another method. An atom's number is its place in the cell, and a bonded neighbour is any atom within about 1.3 times the sum of the covalent radii, which at a saddle can be a mere contact. Energies count from the surface before the step, with any arriving gas far away. An imaginary wavenumber is from DFT's curvature along a direction that the optimiser's model gave, so its size is a lower limit. Where a molecule has no bound empty level, its LUMO is a state of its box. A d band's centre is taken from 10 eV below the Fermi level to 5 eV above. The dipole is the whole cell's, and is positive where its positive end is on top.", "in_order": [{"state": "the surface before the step", "is": "a minimum", "energy_eV": 0.0, "lengths_Å": {"Mo65–F70": 5.32, "Mo51–F70": 5.03, "Mo56–F70": 2.31}, "bonded_neighbours_Å": {"Mo51": "10 Mo at 2.62 to 3.16", "Mo56": "F70 2.31, 10 Mo at 2.58 to 3.17", "Mo65": "O66 1.84, F67 2.00, F69 2.00, F68 2.08, Mo49 2.61, Mo54 2.61, Mo50 2.79, Mo53 2.94", "F70": "Mo60 2.13, Mo57 2.28, Mo56 2.31"}, "bader_charges_e": {"Mo51": 0.0, "Mo56": 0.16, "Mo65": 1.49, "F70": -0.74}, "work_function_eV": 4.82, "d_band_centres_from_the_fermi_level_eV": {"Mo51": -0.39, "Mo56": -0.4, "Mo65": -0.57}, "dipole_e_Å": -0.01}, {"state": "the path's start", "is": "a minimum", "energy_eV": 0.32, "lengths_Å": {"Mo65–F70": 4.06, "Mo51–F70": 2.25, "Mo56–F70": 2.29}, "other_bonds_since_the_reactants": "Mo49–O66, Mo53–O66, Mo54–O66, Mo54–F68, Mo55–F70, Mo59–F73, Mo60–F71 and Mo60–F73 formed, and Mo50–O66, Mo52–F73, Mo53–Mo65, Mo53–F68, Mo54–F67, Mo57–F70, Mo60–F70, Mo62–F71 and 1 more parted"}, {"state": "the saddle", "is": "a saddle", "energy_eV": 1.63, "lengths_Å": {"Mo65–F70": 1.88, "Mo51–F70": 3.63, "Mo56–F70": 4.99}, "angles_deg": {"Mo51–F70–Mo65": 91, "Mo56–F70–Mo65": 115}, "imaginary_wavenumber_per_cm": 35, "bonded_neighbours_Å": {"Mo51": "10 Mo at 2.57 to 3.16", "Mo56": "10 Mo at 2.64 to 3.16", "Mo65": "F70 1.88, F67 1.90, F69 2.10, F68 2.12, O66 2.18, Mo50 2.41, Mo54 2.94, Mo49 3.00", "F70": "Mo65 1.88"}, "bader_charges_e": {"Mo51": -0.02, "Mo56": -0.06, "Mo65": 1.77, "F70": -0.63}, "work_function_eV": 5.41, "dipole_e_Å": -0.37, "other_bonds_since_the_reactants": "Mo49–O66, Mo53–O66, Mo54–O66, Mo54–F68, Mo59–F73, Mo60–F71 and Mo60–F73 formed, and Mo50–O66, Mo52–F73, Mo53–Mo65, Mo53–F68, Mo54–F67, Mo57–F70, Mo60–F70, Mo62–F71 and 1 more parted"}, {"state": "the path's end", "is": "a minimum", "energy_eV": 0.56, "lengths_Å": {"Mo65–F70": 1.87, "Mo51–F70": 4.2, "Mo56–F70": 6.05}, "bonded_neighbours_Å": {"Mo51": "10 Mo at 2.57 to 3.16", "Mo56": "10 Mo at 2.62 to 3.13", "Mo65": "F70 1.87, F68 2.00, F69 2.00, O66 2.02, Mo50 2.40, Mo54 2.79, Mo49 2.84", "F70": "Mo65 1.87"}, "bader_charges_e": {"Mo51": -0.05, "Mo56": -0.06, "Mo65": 1.59, "F70": -0.63}, "work_function_eV": 5.24, "dipole_e_Å": -0.26, "other_bonds_since_the_reactants": "Mo49–O66, Mo53–O66, Mo54–O66, Mo54–F68, Mo59–F73, Mo60–F71, Mo60–F73, Mo61–F67 and 1 more formed, and Mo50–O66, Mo52–F73, Mo53–Mo65, Mo53–F68, Mo54–F67, Mo57–F70, Mo60–F70, Mo62–F71 and 2 more parted"}, {"state": "the surface after the step", "is": "a minimum", "bonded_neighbours_Å": {"Mo51": "10 Mo at 2.63 to 3.15", "Mo56": "F72 2.12, 10 Mo at 2.55 to 3.17"}, "bader_charges_e": {"Mo51": -0.06, "Mo56": 0.21}, "work_function_eV": 4.74, "dipole_e_Å": 0.06}, {"state": "the leaving gas", "is": "a molecule of MoOF₄", "lengths_Å": {"Mo65–F70": 1.84}, "bonded_neighbours_Å": {"Mo65": "O66 1.65, F67 1.84, F69 1.84, F68 1.84, F70 1.84", "F70": "Mo65 1.84"}, "bader_charges_e": {"Mo65": 3.0, "F70": -0.58}, "homo_lumo_gap_eV": {"r²SCAN+rVV10": 4.72}}]}, "structures": {"about": "Positions in Å of the reacting groups and the atoms that hold them, with the vacuum along +z. The minima and saddles are r²SCAN+rVV10's. The slab is periodic in its plane, so two bonded atoms may be printed a cell apart.", "the path's start": "Mo49 3.57 5.06 12.70; Mo50 2.65 7.72 12.58; Mo51 1.75 10.31 12.66; Mo53 6.45 5.05 12.63; Mo54 5.49 7.78 12.67; Mo55 4.61 10.24 12.59; Mo56 7.23 2.59 12.60; Mo61 0.94 5.14 12.60; Mo62 0.03 7.68 12.59; Mo65 3.64 7.11 14.66; O66 5.14 5.99 13.87; F67 2.64 7.94 16.00; F68 5.17 8.41 14.82; F69 2.86 5.27 14.85; F70 3.32 11.12 14.06", "the saddle": "Mo49 3.58 5.04 12.71; Mo50 2.68 7.74 12.56; Mo51 1.77 10.29 12.61; Mo53 6.42 5.09 12.62; Mo54 5.52 7.78 12.68; Mo55 4.54 10.29 12.56; Mo56 7.26 2.58 12.57; Mo61 0.94 5.13 12.60; Mo62 0.03 7.68 12.60; Mo65 3.51 7.22 14.76; O66 5.08 6.03 13.81; F67 1.77 6.99 15.48; F68 5.41 8.17 14.75; F69 3.11 5.16 14.77; F70 3.29 8.89 15.60", "the path's end": "Mo49 3.58 5.08 12.70; Mo50 2.71 7.80 12.57; Mo51 1.78 10.30 12.61; Mo53 6.45 5.07 12.61; Mo54 5.53 7.79 12.65; Mo55 4.54 10.28 12.55; Mo56 7.26 2.55 12.56; Mo61 1.00 5.13 12.68; Mo62 0.01 7.68 12.68; Mo65 3.71 7.13 14.66; O66 5.18 6.01 13.86; F67 0.49 6.46 14.28; F68 5.25 8.40 14.82; F69 2.95 5.29 14.86; F70 2.65 7.93 15.97"}, "notes_on_the_results": {"doubts": ["By the path's end, Mo65–F67 parted too. The equation doesn't show that, and the energies include it.", "Another proposed path, which might be lower, came to nothing in DFT. It reacted in another way first.", "At the saddle none of the step's own bonds is clearly forming or breaking: each is either well beyond a bond's length or little changed by the unstable mode, in which F67 moves most. So it's either a very loose saddle or that of another motion on the way, such as a group's turning. Values that rest on it are this path's, and a better path may lie lower."]}, "run_times": ["search for an adatom's site with the learned potential PET-MAD and D3(BJ), 2 runs (73 atoms): 673 to 752 s each on 16 vCPUs (AMD EPYC).", "r²SCAN+rVV10 relaxation, with the learned potential PET-MAD choosing the steps, 14 runs (67 to 73 atoms): 142 to 388 s each on 16 vCPUs (AMD EPYC, AMD EPYC 9755, Intel Xeon).", "r²SCAN+rVV10 single point, with a search for lower electronic states, 21 runs (67 to 73 atoms): 498 to 1,530 s each on 16 vCPUs (AMD EPYC, AMD EPYC 9755, Intel Xeon).", "r²SCAN+rVV10 relaxations of a molecule in the DFT code, from several shapes and spins (6 atoms): 130 s on 8 vCPUs (AMD EPYC).", "starts for a second search with the learned potential PET-MAD and D3(BJ), 3 runs (73 atoms): 185 to 321 s each on 8 vCPUs (AMD EPYC).", "searches for saddles and their ends with a learned potential, and not DFT, 3 runs (73 atoms): 10 to 51 s each on one shared H100.", "single points on a second search's paths with the learned potential PET-MAD and D3(BJ), 3 runs (73 atoms): 55 to 118 s each on 4 vCPUs (AMD EPYC, Intel Xeon).", "search for the step's paths with the learned potential PET-MAD and D3(BJ), 3 runs (73 atoms): 1,220 to 1,866 s each on 16 vCPUs (AMD EPYC).", "r²SCAN+rVV10 search for saddles and their ends in the DFT code, with the learned potential PET-MAD choosing the steps, 2 runs (73 atoms): 5,154 to 12,100 s each on 16 vCPUs (Intel Xeon).", "relaxations with the learned potential PET-MAD and D3(BJ) (67 atoms): 397 s on 8 vCPUs (AMD EPYC).", "r²SCAN+rVV10 relaxation of a molecule in the DFT code, with the learned potential PET-MAD choosing the steps, 3 runs (6 atoms): 38 to 53 s each on 8 vCPUs (AMD EPYC, Intel Xeon).", "r²SCAN+rVV10 single point of a molecule in the DFT code, with a search for lower electronic states, 3 runs (6 atoms): 31 to 50 s each on 8 vCPUs (AMD EPYC, Intel Xeon).", "rev-vdW-DF2 single point of a molecule in the DFT code, with a search for lower electronic states, 2 runs (6 atoms): 15 to 30 s each on 8 vCPUs (AMD EPYC, Intel Xeon).", "RPBE single point of a molecule in the DFT code, with a search for lower electronic states, 2 runs (6 atoms): 9 to 14 s each on 8 vCPUs (AMD EPYC, Intel Xeon).", "rev-vdW-DF2 single point, with a search for lower electronic states, 2 runs (73 atoms): 626 to 743 s each on 16 vCPUs (AMD EPYC 9755).", "RPBE single point, with a search for lower electronic states, 2 runs (73 atoms): 675 to 729 s each on 16 vCPUs (AMD EPYC 9755).", "rev-vdW-DF2 single points on 3 structures in the DFT code, with a search for lower electronic states (73 atoms): 1,291 s on 16 vCPUs (AMD EPYC).", "RPBE single points on 3 structures in the DFT code, with a search for lower electronic states (73 atoms): 1,510 s on 16 vCPUs (AMD EPYC).", "r²SCAN+rVV10 force constants by finite differences in the DFT code, 5 runs (67 to 73 atoms): 1,093 to 4,690 s each on 16 vCPUs (AMD EPYC, Intel Xeon Platinum 8375C).", "r²SCAN+rVV10 force constants by finite differences in the DFT code, 2 runs (6 atoms): 205 to 257 s each on 8 vCPUs (AMD EPYC, Intel Xeon).", "rev-vdW-DF2 single points on 2 structures in the DFT code, with a search for lower electronic states (73 atoms): 613 s on 16 vCPUs (AMD EPYC).", "RPBE single points on 2 structures in the DFT code, with a search for lower electronic states (73 atoms): 466 s on 16 vCPUs (AMD EPYC).", "search for paths from an adatom's other sides with the learned potential PET-MAD and D3(BJ) (73 atoms): 1,371 s on 16 vCPUs (Intel Xeon)."]}